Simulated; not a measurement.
{"formula": "C8H17N3O4S2", "space_group": "P2_1", "property": "relaxed structure and formation energy", "method": {"name": "r²SCAN+rVV10", "program": "dft", "known_error": "On molecular and organic crystals with hydrogen in our tests, none with a Hubbard U, it put 14 formation energies 0.1 eV per atom below their measured enthalpies, and made volumes 5% too small, on average. Its competing phases and elements may have used any of our builds. Put on one zero, their energies agreed within 0.13 meV per atom in nine of ten, but about one magnetic run in fifty ended in another state."}, "notes": ["The hull is built from a list of measured and predicted phases of these elements, in the same method. Most of those were relaxed by a learned potential and then loosely by DFT, which in a few left the potential's cell as it was.", "The formation energy leaves out zero-point energy, which matters with so much hydrogen.", "The cohesive energy is relative to free atoms, and not to free molecules.", "An organic compound can lie far above the hull and still keep, since its bonds change only over high barriers.", "The groups are judged by their atoms' distances, and leave out bonds to metals.", "A label such as C1 counts that element's sites, in the structure's order.", "The formation energy is relative to graphite, H₂ molecules, O₂ molecules, N₂ molecules and orthorhombic S₈.", "Our list of phases has no other structure of this formula, so none was compared.", "In a crystal of molecules, the gap in r²SCAN+rVV10 was typically 35 to 45% narrower than by G₀W₀ in our tests."], "structure": {"cell": {"a": 5.944, "b": 13.812, "c": 7.747, "beta": 106.34}, "sites": [["C", "2a", 0.0695, 0, 0.2561], ["C", "2a", 0.0895, 0.4592, 0.6398], ["C", "2a", 0.0996, 0.1989, 0.8953], ["C", "2a", 0.124, 0.3997, 0.1946], ["C", "2a", 0.1695, 0.4519, 0.059], ["C", "2a", 0.1962, 0.9015, 0.0328], ["C", "2a", 0.237, 0.8185, 0.7617], ["C", "2a", 0.4034, 0.6328, 0.4824], ["H", "2a", -0.0241, 0.1501, 0.9311], ["H", "2a", 0.0414, 0.0776, 0.2324], ["H", "2a", 0.0197, 0.2322, 0.7652], ["H", "2a", 0.0449, 0.494, 0.5082], ["H", "2a", 0.0641, 0.3813, 0.6202], ["H", "2a", 0.1185, 0.7714, 0.6658], ["H", "2a", 0.1596, 0.2542, 0.9982], ["H", "2a", 0.2529, 0.9884, 0.3281], ["H", "2a", 0.2333, 0.3806, 0.3265], ["H", "2a", 0.2735, 0.4739, 0.7081], ["H", "2a", 0.2146, 0.6375, 0.4232], ["H", "2a", 0.3115, 0.8718, 0.6899], ["H", "2a", 0.3255, 0.4886, 0.0492], ["H", "2a", 0.37, 0.8865, 0.1171], ["H", "2a", 0.3738, 0.776, 0.8529], ["H", "2a", 0.4481, 0.6405, 0.6283], ["H", "2a", 0.4706, 0.5647, 0.4458], ["O", "2a", 0.2098, 0.2228, 0.5049], ["O", "2a", 0.2717, 0.0519, 0.7611], ["O", "2a", 0.424, 0.8173, 0.4168], ["O", "2a", 0.477, 0.1072, 0.0663], ["N", "2a", 0.0335, 0.9523, 0.0811], ["N", "2a", 0.1045, 0.8686, 0.8665], ["N", "2a", 0.4913, 0.7088, 0.1861], ["S", "2a", 0.3497, 0.1331, 0.8826], ["S", "2a", 0.4575, 0.2275, 0.6024]], "relaxed_in": "r²SCAN+rVV10", "before_relaxation": {"source": "a measured one from the Crystallography Open Database", "space_group": "P2_1", "cell": {"a": 6.213, "b": 13.744, "c": 7.835, "beta": 106.17}, "sites": [["C", "2a", 0.06, 0, 0.248], ["C", "2a", 0.0788, 0.4598, 0.6433], ["C", "2a", 0.1075, 0.194, 0.8783], ["C", "2a", 0.1233, 0.3952, 0.1945], ["C", "2a", 0.1666, 0.45, 0.0634], ["C", "2a", 0.1794, 0.8972, 0.0325], ["C", "2a", 0.2189, 0.8072, 0.7695], ["C", "2a", 0.4182, 0.6278, 0.4865], ["H", "2a", 0.0028, 0.1503, 0.9136], ["H", "2a", 0.0244, 0.0699, 0.226], ["H", "2a", 0.0367, 0.2199, 0.7593], ["H", "2a", 0.0441, 0.4939, 0.5289], ["H", "2a", 0.0467, 0.3903, 0.6228], ["H", "2a", 0.1174, 0.7625, 0.6878], ["H", "2a", 0.1471, 0.2479, 0.9631], ["H", "2a", 0.22, 0.9948, 0.3156], ["H", "2a", 0.2235, 0.3821, 0.3079], ["H", "2a", 0.2377, 0.4687, 0.7059], ["H", "2a", 0.2566, 0.6271, 0.4289], ["H", "2a", 0.2863, 0.8519, 0.7016], ["H", "2a", 0.3033, 0.482, 0.0673], ["H", "2a", 0.327, 0.8856, 0.1058], ["H", "2a", 0.3374, 0.7698, 0.8524], ["H", "2a", 0.4451, 0.6371, 0.6147], ["H", "2a", 0.4839, 0.5659, 0.4645], ["O", "2a", 0.2216, 0.2228, 0.507], ["O", "2a", 0.2848, 0.0461, 0.7609], ["O", "2a", 0.4239, 0.8121, 0.4169], ["O", "2a", 0.4666, 0.1064, 0.0587], ["N", "2a", 0.0255, 0.95, 0.0761], ["N", "2a", 0.0935, 0.8626, 0.8688], ["N", "2a", 0.4938, 0.7041, 0.1913], ["S", "2a", 0.3519, 0.1292, 0.8762], ["S", "2a", 0.4573, 0.2239, 0.601]]}}, "values": {"formation_energy_eV_per_atom": -0.322, "energy_above_hull_meV_per_atom": 205, "cohesive_energy_eV_per_atom": 4.24, "band_gap_eV": 5.11, "gap_is_direct": false, "least_direct_gap_eV": 5.21, "density_g_per_cm3": 1.54, "volume_Å3_per_atom": 8.98, "magnetic_order": "none", "covalent_groups_of_non_metals_per_formula_unit": {"C6H11N2": 1, "C2H6NO4S2": 1}, "dimensions_of_bonding": 0, "is_polar": true, "nearest_neighbours_Å": {"C–H": 1.08, "C–N": 1.33, "O–S": 1.45, "N–S": 1.6}, "neighbours": {"C1": "2 H at 1.09 Å (108° apart), 1 N at 1.47 Å and 1 C at 1.51 Å (N–C–C 112°)", "C2": "3 H at 1.09 Å and 1 C at 1.51 Å", "C3 and C8": "3 H at 1.09 Å and 1 S at 1.77 Å", "C4 and C5": "1 H at 1.08 Å, 1 C at 1.36 Å and 1 N at 1.38 Å (C–C–N 107°)", "C6": "1 H at 1.08 Å and 2 N at 1.33 Å (N–C–N 109°)", "C7": "3 H at 1.09 Å and 1 N at 1.46 Å", "H1, H2, H3, H4, H5, H6, H7, H8, H9, H10, H11, H12, H13, H14, H15, H16 and H17": "1 C at 1.08 to 1.09 Å", "O1, O2, O3 and O4": "1 S at 1.45 to 1.46 Å", "N1 and N2": "3 C at 1.33 to 1.47 Å", "N3": "2 S at 1.60 Å (119° apart)", "S1 and S2": "2 O at 1.45 to 1.46 Å, 1 N at 1.60 Å and 1 C at 1.77 Å"}, "lowest_mixture_of_other_formulas": [{"formula": "(NH4)2CO3·H2O", "space_group": "Pnma", "share_of_atoms": 0.25, "formation_energy_eV_per_atom": -0.855, "structure_is_from": "OQMD"}, {"formula": "(NH4)2S", "space_group": "Fm-3m", "share_of_atoms": 0.243, "formation_energy_eV_per_atom": -0.377, "structure_is_from": "OQMD"}, {"formula": "C", "share_of_atoms": 0.221}, {"formula": "H2O", "space_group": "R-3", "share_of_atoms": 0.176, "formation_energy_eV_per_atom": -1.067, "structure_is_from": "the Materials Project"}, {"formula": "(NH4)2S5", "space_group": "P2_1/c", "share_of_atoms": 0.11, "formation_energy_eV_per_atom": -0.3, "structure_is_from": "the Materials Project"}], "energy_above_that_mixture_meV_per_atom": 205}, "measured": ["Measured at 123 K: a = 6.213 Å, b = 13.744 Å, c = 7.835 Å and β = 106.17° (Dean et al., New Journal of Chemistry, 2008; COD 7052026). The relaxed volume is 5.0% smaller. In the measured cell, the relaxed fractional coordinates put every atom but H within 0.18 Å of its measured place, and every H within 0.30 Å. A measured place of H is often rough, above all where it was found with X-rays, which hardly see H and put it too near the atom that it is bonded to."], "notes_on_the_results": {"notes": ["DFT reaches this structure both by itself and after a learned potential has taken the relaxation's first steps. No distortion of lower symmetry was looked for, except any that an order of spins or orbitals brings, so the crystal may be unstable against one.", "Its volume ends 5% smaller than in the measured structure from which it began. The calculation leaves out thermal and zero-point expansion.", "Through its 2 O and 1 N, each S shares a corner with 1 S (S–N–S 119°). That count leaves out C.", "The strongest bonds, judged by their lengths, form separate C₆H₁₁N₂ and C₂H₆O₄NS₂ groups, and the shortest contact between those is H–O at 2.13 Å. Between atoms other than H it is O–N at 2.92 Å.", "No moments survive from a start with parallel spins.", "The band gap is indirect, from Γ to the zone-boundary point k = (0.5, 0, −0.5). The least direct gap lies at the zone-boundary point k = (0.5, 0, −0.5). Here k is in the reciprocal axes of the conventional cell."]}, "run_times": {"relaxation_and_ground_state": ["The learned potential PET-MAD, first guess at the structure, which DFT may not use (68 atoms): 26 s on 4 vCPUs (Intel Xeon).", "r²SCAN+rVV10 single point, 2 runs (68 atoms, 20 k-points, spin-polarised): 35 to 37 s each on 16 vCPUs (Intel Xeon).", "r²SCAN+rVV10 relaxation, 5 runs (68 atoms): from 21 s (20 k-points, 2 steps) to 53 s (20 k-points, 14 steps) on 16 vCPUs (Intel Xeon), summing to 3.2 min.", "r²SCAN+rVV10 single point with band energies, 2 runs (68 atoms, 20 k-points): 20 s (bands at 18 k-points) and 27 s (bands at 48 k-points) on 16 vCPUs (Intel Xeon).", "Together these used 85 vCPU-minutes."]}}